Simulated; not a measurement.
{"formula": "Ti2Fe2Rh2InAl", "space_group": "P-4m2", "property": "plasma frequency and Fermi velocity", "method": {"name": "r²SCAN", "program": "The DFT code and BoltzTraP2 26.3.1", "known_error": "In our tests on 28 metals, its plasma frequencies missed the measured ones by 13% in the median and were mostly too high, most of all in the magnets Fe and FeSn, at 1.7 and 2.6 times the measured."}, "notes": ["BoltzTraP2 interpolated the bands from 288 irreducible k-points. The sums over the Fermi surface are at 300 K, without spin–orbit coupling. The plasma frequency is Drude's, unscreened. All electrons are taken to have one mean free path λ, which isn't calculated. Correlations that make electrons heavier are left out.", "These are the figures of the magnetic order that is given, and can change much with that order.", "The remaining notes are on the crystal's structure and ground state.", "r²SCAN puts the magnetic metals Cr, Fe and Co too low in energy beside many of their compounds, so one that has been made can seem unstable, most of all where that element is among its competing phases.", "r²SCAN can give a metal moments that are too large, or that the real one lacks, and can choose the wrong order."], "structure": {"cell": {"a": 4.354, "c": 6.099}, "sites": [["Ti", "1a", 0, 0, 0], ["Ti", "1c", 0.5, 0.5, 0.5], ["Fe", "2g", 0, 0.5, 0.26], ["Rh", "2g", 0, 0.5, 0.7298], ["In", "1b", 0.5, 0.5, 0], ["Al", "1d", 0, 0, 0.5]], "relaxed_in": "r²SCAN", "starting_structure": "a calculated one from the Open Quantum Materials Database"}, "values": {"plasma_frequency_eV": 2.82, "rms_fermi_velocity_1e5_m_per_s": 3.58, "resistivity_times_mean_free_path_1e-16_ohm_m2": 24.1, "lowest_plasma_frequency_eV": 2.69, "highest_plasma_frequency_eV": 3.07, "resistivity_times_mean_free_path_along_best_axis_1e-16_ohm_m2": 21.3, "resistivity_times_mean_free_path_along_worst_axis_1e-16_ohm_m2": 25.8}, "ground_state": {"method": "r²SCAN", "program": "dft", "energy_above_hull_meV_per_atom": 101, "magnetic_order": "antiferromagnetic"}, "notes_on_the_results": {"notes": ["The plasma frequency is 2.69 eV in the ab plane and 3.07 along c, with a root mean square of 2.82. On their own k-mesh, these sums have 0.34 states per eV and atom at the Fermi level.", "The resistivity times λ is 25.8 × 10⁻¹⁶ Ω m² in the ab plane and 21.3 along c, with a harmonic mean of 24.1."]}, "run_times": {"this_property": ["r²SCAN single point with band energies, 3 runs (8 atoms, 768 k-points, spin-polarised): from 28 s (bands at 288 k-points) to 36 s (bands at 320 k-points) on 16 vCPUs (AMD EPYC), summing to 93 s.", "BoltzTraP2, band interpolation and Boltzmann transport, 2 runs (8 atoms, 10 bands): 5 s (123 irreducible k-points) and 5 s (288 irreducible k-points) on 4 vCPUs (AMD EPYC).", "Together these used 25 vCPU-minutes."]}}